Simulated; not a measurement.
{"formula": "Sr4CuAg3", "space_group": "Pmm2", "property": "electric field gradients and quadrupole couplings", "method": {"name": "r²SCAN", "program": "dft", "known_error": "In our tests on 74 crystals, 83 quadrupole couplings of various elements lay typically 10% from the measured ones, and within 25% four times in five, though small ones can be far off."}, "notes": ["The gradients are for atoms at rest. Vzz is the tensor's principal value of largest size. A coupling is the size of eQVzz/h, for the isotope's tabulated quadrupole moment Q (Stone, IAEA, INDC(NDS)-0833, 2021). A site's number counts its element's sites in the structure's order."], "caution": "Some of these results are doubtful; see the notes after them.", "structure": {"cell": {"a": 4.465, "b": 4.667, "c": 11.829}, "sites": [["Sr", "1a", 0, 0, 0], ["Sr", "1b", 0, 0.5, 0.2856], ["Sr", "1c", 0.5, 0, 0.5085], ["Sr", "1d", 0.5, 0.5, 0.7832], ["Cu", "1a", 0, 0, 0.7041], ["Ag", "1b", 0, 0.5, 0.5854], ["Ag", "1c", 0.5, 0, 0.2136], ["Ag", "1d", 0.5, 0.5, 0.0736]], "relaxed_in": "r²SCAN", "starting_structure": "a calculated one from the Alexandria database"}, "values": {"sites": {"Sr1": {"Vzz_1e21_V_per_m2": 1.87, "asymmetry": 0.36, "isotope": "87Sr", "quadrupole_coupling_size_MHz": 13.8, "highest_NQR_line_MHz": 2.27}, "Sr2": {"Vzz_1e21_V_per_m2": 1.66, "asymmetry": 0.48, "isotope": "87Sr", "quadrupole_coupling_size_MHz": 12.2, "highest_NQR_line_MHz": 2.0}, "Sr3": {"Vzz_1e21_V_per_m2": -1.51, "asymmetry": 0.9, "isotope": "87Sr", "quadrupole_coupling_size_MHz": 11.2, "highest_NQR_line_MHz": 1.73}, "Sr4": {"Vzz_1e21_V_per_m2": -1.21, "asymmetry": 0.35, "isotope": "87Sr", "quadrupole_coupling_size_MHz": 8.93, "highest_NQR_line_MHz": 1.47}, "Cu": {"Vzz_1e21_V_per_m2": -2.77, "asymmetry": 0.88, "Vzz_axis": "along b", "isotope": "63Cu", "quadrupole_coupling_size_MHz": 14.7, "highest_NQR_line_MHz": 8.26}, "Ag1": {"Vzz_1e21_V_per_m2": 6.11, "asymmetry": 0.91}, "Ag2": {"Vzz_1e21_V_per_m2": 5.21, "asymmetry": 0.46}, "Ag3": {"Vzz_1e21_V_per_m2": 4.94, "asymmetry": 0.59}}}, "ground_state": {"method": "r²SCAN", "program": "dft", "energy_above_hull_meV_per_atom": 20, "magnetic_order": "none"}, "notes_on_the_results": {"notes": ["By Löwdin's projections, Cu's d orbitals hold 9.81 electrons, and dxy + dx²−y² − (dxz + dyz)/2 − dz² is 0.00, with z along the axis of Vzz. These counts move charge from anions to cations, so they compare only between sites with like neighbours, and to about 0.03 electron. A positive imbalance makes Vzz more positive, but uneven p orbitals, which aren't counted, often outweigh it.", "At Sr1, Sr2, Sr3, Sr4, Ag1, Ag2 and Ag3, a coarser mesh of k-points may change the gradient by up to a quarter, or by 0.04 × 10²¹ V/m² where it is small.", "Where the asymmetry is near 1, Vzz's sign and axis say little."]}, "run_times": {"this_property": ["r²SCAN single point with electric field gradients, 2 runs (8 atoms): 24 s (792 k-points) and 58 s (1,560 k-points) on 16 vCPUs (AMD EPYC).", "r²SCAN single point (8 atoms, 336 k-points): 53 s on 4 vCPUs (AMD EPYC).", "Together these used 25 vCPU-minutes."]}}